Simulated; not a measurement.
{"formula": "SrLaMnN4", "space_group": "P2_1/m", "property": "Bader charges", "method": {"name": "r²SCAN, with Bader's analysis of the density", "program": "our DFT code", "known_error": "In our tests on over 100 crystals, our DFT code's and VASP's mean charges of an element differed by 0.01 e in the median, and by about 0.3 e at most, in perchlorates, where our DFT code's match a calculation with all the electrons."}, "notes": ["Sites are numbered by element in the order of the structure's list, and are given only where an element's atoms differ by 0.05 e or more.", "A Bader charge is not an oxidation state: in a salt it's usually smaller, and in an alloy it also counts how the atoms share the space.", "Our own script averages the atoms' charges, and gives any maximum of the density on a bond between two like atoms of a non-metal or metalloid to those atoms.", "The remaining notes are on the crystal's structure and ground state.", "The gap in r²SCAN is typically 20 to 30% too narrow, by our tests."], "values": {"mean_charges_e": {"Sr": 1.57, "La": 1.95, "Mn": 1.56, "N": -1.27}, "charges_of_unlike_sites_e": {"N1": -1.26, "N2": -1.32, "N3": -1.25}, "mean_basin_volumes_Å3": {"Sr": 18.0, "La": 18.7, "Mn": 7.4, "N": 16.4}}, "structure": {"cell": {"a": 5.777, "b": 5.438, "c": 7.274, "beta": 106.37}, "sites": [["Sr", "2e", 0.2195, 0.25, 0.4404], ["La", "2e", 0.2683, 0.25, 0.9588], ["Mn", "2e", 0.7169, 0.25, 0.7927], ["N", "2e", 0.8702, 0.25, 0.0278], ["N", "2e", 0.9188, 0.25, 0.6643], ["N", "4f", 0.4627, 0.5048, 0.2504]], "relaxed_in": "r²SCAN", "starting_structure": "a calculated one from the Alexandria database"}, "ground_state": {"method": "r²SCAN", "program": "our DFT code", "energy_above_hull_meV_per_atom": 71, "magnetic_order": "none"}, "run_times": {"this_property": ["Our DFT code, r²SCAN single point with Bader charges (14 atoms, 180 k-points): 35 s on 4 vCPUs (AMD EPYC)."]}}